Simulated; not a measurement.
{"formula": "Co2Ge", "space_group": "Pnma", "property": "magnetic moments under pressure", "method": {"name": "r²SCAN, from cells of slightly less and more volume with the shape and atoms relaxed, at 0 K", "program": "dft", "known_error": "In our tests of r²SCAN on three strongly magnetic metals, the net moment's fall with pressure was within 12% of the measured one in two of them, but three times too small in YFe₂, and in 29 crystals whose d ln m/d ln V was 1 or more, another meta-GGA found no magnetic order in half, and typically differed by a factor of two in the rest."}, "notes": ["The remaining notes are on the crystal's structure and ground state.", "r²SCAN puts the magnetic metals Cr, Fe and Co too low in energy beside many of their compounds, so one that has been made can seem unstable, most of all where that element is among its competing phases.", "r²SCAN can give a metal moments that are too large, or that the real one lacks, and can choose the wrong order."], "values": {"log_moment_slope_with_log_volume": 1.66, "hydrostatic_bulk_modulus_GPa": 197}, "structure": {"cell": {"a": 4.988, "b": 3.819, "c": 7.144}, "sites": [["Co", "4c", 0.0365, 0.25, 0.2236], ["Co", "4c", 0.1743, 0.25, 0.5624], ["Ge", "4c", 0.2033, 0.25, 0.8954]], "relaxed_in": "r²SCAN", "starting_structure": "a calculated one from the Materials Project"}, "ground_state": {"method": "r²SCAN", "program": "dft", "energy_above_hull_meV_per_atom": 81, "magnetic_order": "ferromagnetic"}, "notes_on_the_results": {"notes": ["With 2% less and more volume (steps of 0.02 in ln V), and the shape and atoms relaxed, in the same magnetic order, the pressure changes by +4.16 and −3.74 GPa, which is a bulk modulus of 197 GPa. Each 1% of volume changes a by 0.45%, b by 0.28% and c by 0.26%.", "The integral of the spin density's size, which is 0.73 μB per atom, changes by −3.20% when squeezed and by +3.45% when stretched, so d ln m/d ln V is 1.66. The net moment changes by −0.051 and +0.056 μB per formula unit."]}, "run_times": {"this_property": ["r²SCAN relaxation in a fixed cell, 6 runs (12 atoms, 630 k-points, spin-polarised): from 98 s (2 steps) to 5.8 min (4 steps) on 16 vCPUs (Intel Xeon), summing to 19 min."]}}